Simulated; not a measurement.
{"formula": "C14H14N4O3", "space_group": "P-1", "property": "orbital make-up of the electronic states", "method": {"name": "r²SCAN+rVV10, with Löwdin's projections of the states", "program": "our DFT code", "known_error": "In our tests on 61 crystals, our DFT code and VASP agreed within 0.05 eV on a centre and 1 point on a share nine times in ten, but another choice of orbitals often changes a share by 10 to 60% of itself, and typically moves a centre by 0.1 eV, or by 0.3 for an early metal's d and 0.7 for a metal's p."}, "notes": ["Our DFT code projects the states on free atoms' orbitals, made orthogonal by Löwdin's method, and our own script averages over energy, so counts and shares are approximate.", "A shell's centre is the mean energy of the middle 80% of its filled states, over all its element's atoms, and its marks are the means around their 10% and 90% points. Its count includes its share of the bonds, so a formally empty shell has one too.", "Energies are from the valence-band top, and states are counted down to −12 eV. A shell may have gaps between its marks, so its centre is a mean and needn't be a level. Weight in a distant band can pull a mark far out, and the centre too.", "The shares of the highest filled and the lowest empty state are means over any states that are degenerate with them. Those within 0.3 eV can differ, since a flatter band nearby can outweigh that state.", "The rest of the states lies in shells that aren't named, such as most elements' outer s, or in no orbital, as between the atoms."], "caution": "Some of these results are doubtful; see the notes after them.", "values": {"filled_shells": {"C 2p": {"electrons_per_atom": 2.8, "centre_eV": -5.36, "lower_mark_eV": -9.6, "upper_mark_eV": -1.6}, "H 1s": {"electrons_per_atom": 0.7, "centre_eV": -6.17, "lower_mark_eV": -10.5, "upper_mark_eV": -3.6}, "O 2p": {"electrons_per_atom": 4.4, "centre_eV": -4.75, "lower_mark_eV": -9.4, "upper_mark_eV": -2.1}, "N 2p": {"electrons_per_atom": 2.8, "centre_eV": -6.09, "lower_mark_eV": -10.2, "upper_mark_eV": -1.0}}, "shares_within_0.3_eV_of_the_valence_band_top_percent": {"C 2p": 60, "N 2p": 29, "O 2p": 9, "H 1s": 1, "the rest": 1}, "shares_within_0.3_eV_of_the_conduction_band_bottom_percent": {"O 2p": 42, "N 2p": 28, "C 2p": 27, "H 1s": 1, "the rest": 3}, "shares_of_the_highest_filled_state_percent": {"C 2p": 63, "N 2p": 29, "O 2p": 6, "H 1s": 1, "the rest": 1}, "shares_of_the_lowest_empty_state_percent": {"O 2p": 41, "N 2p": 28, "C 2p": 28, "the rest": 3}}, "structure": {"cell": {"a": 6.586, "b": 7.177, "c": 13.981, "alpha": 99.23, "beta": 101.98, "gamma": 91.65}, "sites": [["C", "2i", 0.0307, 0.1504, 0.2374], ["C", "2i", 0.0524, 0.6708, 0.3183], ["C", "2i", 0.0655, 0.6372, 0.2196], ["C", "2i", 0.0665, 0.1725, 0.3417], ["C", "2i", 0.1829, 0.0772, 0.1893], ["C", "2i", 0.2002, 0.8253, 0.915], ["C", "2i", 0.2211, 0.6299, 0.3887], ["C", "2i", 0.2371, 0.5632, 0.1869], ["C", "2i", 0.2542, 0.1251, 0.3957], ["C", "2i", 0.3698, 0.0283, 0.2439], ["C", "2i", 0.3961, 0.5563, 0.3578], ["C", "2i", 0.403, 0.5232, 0.258], ["C", "2i", 0.4089, 0.751, 0.9507], ["C", "2i", 0.4052, 0.0526, 0.3466], ["H", "2i", 0.0841, 0.2708, 0.6602], ["H", "2i", 0.0782, 0.7527, 0.9404], ["H", "2i", 0.1567, 0.0587, 0.1093], ["H", "2i", 0.201, 0.9778, 0.9413], ["H", "2i", 0.2234, 0.7182, 0.6567], ["H", "2i", 0.2381, 0.5383, 0.1086], ["H", "2i", 0.2802, 0.1465, 0.4758], ["H", "2i", 0.4064, 0.5978, 0.9288], ["H", "2i", 0.4523, 0.7825, 0.0316], ["H", "2i", 0.4872, 0.9704, 0.2058], ["H", "2i", 0.4498, 0.9857, 0.6109], ["H", "2i", 0.5296, 0.816, 0.9216], ["H", "2i", 0.4612, 0.5348, 0.7649], ["H", "2i", 0.5242, 0.5225, 0.4136], ["O", "2i", 0.0977, 0.3397, 0.9409], ["O", "2i", 0.1546, 0.7937, 0.8082], ["O", "2i", 0.2587, 0.2477, 0.8233], ["N", "2i", 0.0743, 0.7306, 0.517], ["N", "2i", 0.0906, 0.7542, 0.6137], ["N", "2i", 0.1085, 0.3138, 0.853], ["N", "2i", 0.2311, 0.6561, 0.491]], "relaxed_in": "r²SCAN+rVV10", "starting_structure": "a measured one from the Crystallography Open Database"}, "ground_state": {"method": "r²SCAN+rVV10", "program": "our DFT code", "energy_above_hull_meV_per_atom": 351, "magnetic_order": "none"}, "notes_on_the_results": {"notes": ["What a shell has below the lowest energy that is counted, as in the 2s bands of N, O and F, is left out, so its count can be short. That limit may run through a band here, so the marks and centres of H 1s and N 2p may depend on it.", "The remaining notes are on the crystal's structure and ground state.", "Its volume ends 8% smaller than in the measured structure from which it began. The calculation leaves out thermal and zero-point expansion.", "In our tests on crystals of molecules, so narrow a gap in r²SCAN+rVV10 was typically 25 to 40% narrower than HSE06's, which may itself be too narrow."]}, "run_times": {"this_property": ["Our DFT code, r²SCAN+rVV10 single point with density of states (70 atoms, 48 k-points, 360-point k-mesh for the density of states): 5.9 min on 16 vCPUs (Intel Xeon)."]}}